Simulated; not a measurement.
{"formula": "CaMn3V4O12", "space_group": "Im-3", "property": "relaxed structure and formation energy", "method": {"name": "r²SCAN", "program": "dft", "known_error": "On oxides and halides in our tests, it missed measured formation enthalpies by 0.07 eV per atom and volumes by 1% on average. Its competing phases and elements may have used any of our builds. Put on one zero, their energies agreed within 0.13 meV per atom in nine of ten, but about one magnetic run in fifty ended in another state."}, "notes": ["A learned potential took the relaxation's first steps, and DFT finished it. No distortion of lower symmetry was looked for, except any that an order of spins or orbitals brings, so the crystal may be unstable against one.", "The hull is built from a list of measured and predicted phases of these elements, in the same method. Most of those were relaxed by a learned potential and then loosely by DFT, which in a few left the potential's cell as it was.", "In our tests the cohesive energies of 22 transition metals missed by 0.4 eV per atom on average, and a compound carries its elements' errors in proportion.", "The states at the Fermi level are averaged over about 0.1 eV.", "Without a U, r²SCAN can turn an insulating oxide or halide with moments into a metal.", "r²SCAN can give a metal moments that are too large, or that the real one lacks, and can choose the wrong order."], "caution": "Some of these results are doubtful; see the notes after them.", "structure": {"cell": {"a": 7.373}, "sites": [["Ca", "2a", 0, 0, 0], ["Mn", "6b", 0, 0.5, 0.5], ["V", "8c", 0.25, 0.25, 0.25], ["O", "24g", 0, 0.1803, 0.3064]], "relaxed_in": "r²SCAN", "before_relaxation": {"source": "a calculated one from the Materials Project", "space_group": "Im-3", "cell": {"a": 7.534}, "sites": [["Ca", "2a", 0, 0, 0], ["Mn", "6b", 0, 0.5, 0.5], ["V", "8c", 0.25, 0.25, 0.25], ["O", "24g", 0, 0.1905, 0.3006]]}}, "values": {"formation_energy_eV_per_atom": -2.569, "energy_above_hull_meV_per_atom": 1, "cohesive_energy_eV_per_atom": 5.8, "band_gap_eV": 0.0, "states_at_fermi_level_per_eV_per_atom": 0.48, "unenhanced_sommerfeld_coefficient_mJ_per_K2_per_mol_of_atoms": 1.14, "density_g_per_cm3": 4.98, "volume_Å3_per_atom": 10.02, "magnetic_order": "ferromagnetic", "kind_of_order_is_decided_in_this_method": true, "net_moment_μB_per_formula_unit": 19.0, "dimensions_of_bonding": 3, "is_polar": false, "nearest_neighbours_Å": {"Mn–O": 1.95, "V–O": 1.96, "Ca–O": 2.62}, "neighbours": {"Ca": "12 O at 2.62 Å [CaO₁₂ icosahedron]", "Mn": "8 O (4 at 1.95 and 4 at 2.76 Å) [MnO₄ square, angles 86 to 94°; 4 more O at 3.26 Å]", "V": "6 O at 1.96 Å [VO₆ octahedron]", "O": "2 Mn at 1.95 and 2.76 Å, 2 V at 1.96 Å and 1 Ca at 2.62 Å"}, "shortest_distances_of_other_pairs_Å": {"Ca–V": 3.19, "Mn–V": 3.19, "Ca–Mn": 3.69, "Mn–Mn": 3.69, "V–V": 3.69}, "lowest_mixture_of_other_formulas": [{"formula": "Mn3V2O8", "space_group": "Cmce", "share_of_atoms": 0.343, "formation_energy_eV_per_atom": -2.367, "structure_is_from": "the Materials Project"}, {"formula": "Ca3Mn2V3O12", "space_group": "Ia-3d", "share_of_atoms": 0.333, "formation_energy_eV_per_atom": -2.839, "structure_is_by_analogy": true}, {"formula": "MnV2O4", "space_group": "Fd-3m", "share_of_atoms": 0.263, "formation_energy_eV_per_atom": -2.471, "structure_is_from": "the Materials Project"}, {"formula": "V4O7", "space_group": "P-1", "share_of_atoms": 0.061, "formation_energy_eV_per_atom": -2.674, "structure_is_from": "the Materials Project"}], "energy_above_that_mixture_meV_per_atom": 1}, "notes_on_the_results": {"notes": ["Through its 12 O, Ca shares faces with 8 V, edges with 6 Mn, and corners with 12 Mn. Through its 8 O, Mn shares edges with 2 Ca, 4 Mn and 8 V, and corners with 4 Ca. Through its 6 O, V shares faces with 2 Ca, edges with 6 Mn, and corners with 6 V (V–O–V 141°).", "The formation energy is relative to fcc Ca, antiferromagnetic δ-Mn (lower in r²SCAN than its usual form), bcc V and O₂ molecules.", "No other structure of this formula was found to lie lower.", "The relaxed crystal is itself among the listed phases, one from the Materials Project, and the Materials Project or the COD lists a sample in its space group.", "The V ions lie on a symmetry axis and, by a rough count from the net moment, may have their d level partly filled, and no run started from a Jahn–Teller distortion that alternates from ion to ion. So r²SCAN could have missed a gap that needs such a distortion, or an order of the orbitals or charges."]}, "run_times": {"relaxation_and_ground_state": ["r²SCAN single point, 6 runs (20 atoms, spin-polarised): from 14 s (4×4×4 k-mesh) to 2.6 min (6×6×6 k-mesh, light settings) on 4 vCPUs, summing to 4.9 min.", "r²SCAN single point, 6 runs (spin-polarised): from 9 s (40 atoms, 108 k-points, light settings) to 98 s (40 atoms, 256 k-points) on 16 vCPUs, summing to 4.0 min.", "r²SCAN single point (40 atoms, 108 k-points, spin-polarised, light settings): 4 s on one H100 GPU.", "r²SCAN relaxation, 2 runs (spin-polarised): 19 s (20 atoms, 6×6×6 k-mesh, 7 steps) and 68 s (40 atoms, 96 k-points, 9 steps) on 16 vCPUs (AMD EPYC).", "r²SCAN relaxation, 2 runs (20 atoms, 6×6×6 k-mesh, spin-polarised, 7 steps): 94 s to 1.7 min each on 4 vCPUs (Intel Xeon).", "r²SCAN single point with band energies, 2 runs (20 atoms, 8×8×8 k-mesh, spin-polarised): 66 s (bands at 14 k-points) and 72 s (bands at 90 k-points) on 4 vCPUs (Intel Xeon).", "Together these used 2.2 vCPU-hours and 4 s of an H100."]}}